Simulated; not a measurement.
{"formula": "SiC", "space_group": "R3m", "property": "second-order optical susceptibility", "method": {"name": "r²SCAN perturbation theory to third order, for the electrons at low frequency with the ions held", "program": "The DFT code, with our own scripts for the figures over directions", "known_error": "In our tests on 17 crystals with gaps over 1.5 eV in r²SCAN, a main entry was typically 15% from the one measured with infrared light and at worst 3 times it, in NaNO₂, and small entries were far rougher."}, "notes": ["The response has local fields but no excitons, and keeps r²SCAN's own gap, which is about 2.5 eV on its k-mesh, though a mesh can miss the band edges.", "d is half of χ⁽²⁾, in Voigt's notation with x along a and z along c. Symmetry, and Kleinman's at low frequency, gives the entries that aren't listed, and all change sign in the inverted crystal.", "A powder's d is Kurtz and Perry's root mean square over orientations, which ignores phase matching. The largest d is a size, without its sign.", "Miller's ratio is the powder's d over the cube of the mean linear susceptibility.", "The remaining notes are on the crystal's structure and ground state.", "The gap in r²SCAN is typically 20 to 30% too narrow, by our tests."], "values": {"powder_d_pm_per_V": 6.15, "largest_d_with_pump_and_harmonic_polarised_alike_pm_per_V": 10.9, "light_polarised_for_that_d": "along c", "d_pm_per_V": {"d33": 10.9, "d31": -5.69, "d22": 1.13}, "refractive_indices_for_light_polarised": {"across c": 2.558, "along c": 2.592}, "miller_ratio_pm_per_V": 0.035}, "measured": ["Measured on SiC (carborundum): refractive index 2.65 (single crystal, at 589 nm, in the basal plane).", "Measured on SiC (moissanite, P63mc): refractive index 2.654 (single crystal, at 755 nm, along c).", "Measured on SiC (phase not stated): refractive index 2.647 (at 589 nm, in the basal plane).", "Measured on SiC (6H, P63mc): refractive index 2.6911 (at 589 nm, along c, prism).", "Measured on SiC (2H, P63mc): refractive index 2.7121 (at 435.8 nm, in the basal plane, prism).", "Measured on SiC (phase not stated): refractive index 2.693 (at 589 nm, along c)."], "structure": {"cell": {"a": 3.079, "c": 52.864}, "sites": [["Si", "3a", 0, 0, 0], ["Si", "3a", 0, 0, 0.0953], ["Si", "3a", 0, 0, 0.2381], ["Si", "3a", 0, 0, 0.381], ["Si", "3a", 0, 0, 0.5238], ["Si", "3a", 0, 0, 0.6191], ["Si", "3a", 0, 0, 0.8095], ["C", "3a", 0, 0, 0.0357], ["C", "3a", 0, 0, 0.131], ["C", "3a", 0, 0, 0.2739], ["C", "3a", 0, 0, 0.4168], ["C", "3a", 0, 0, 0.5595], ["C", "3a", 0, 0, 0.6548], ["C", "3a", 0, 0, 0.8453]], "relaxed_in": "r²SCAN", "starting_structure": "a calculated one from the Materials Project"}, "ground_state": {"method": "r²SCAN", "program": "dft", "energy_above_hull_meV_per_atom": 0, "magnetic_order": "none"}, "run_times": {"this_property": ["r²SCAN DFPT Raman tensors and χ⁽²⁾ with their ground state (14 atoms, 25 k-points, 675-point k-mesh for the density and further k-points of its own for the field's response): 71 s on 16 vCPUs (AMD EPYC)."]}}